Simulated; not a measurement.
{"formula": "HfNb3C2As2", "space_group": "P3m1", "property": "optical response and colour of a metal", "method": {"name": "r²SCAN", "program": "dft", "known_error": "In our tests on 21 metals, its reflectance near 633 nm missed the measured one by 4 percentage points in the median, but by 19 to 28 in copper, TiN and AuAl₂, and in an earlier test by 38 in VN."}, "notes": ["The spectrum is that of independent particles, without local fields or spin–orbit coupling. The free electrons' damping isn't calculated, but taken as 0.1 eV. The transitions between bands are smeared by 0.1 eV, and their lifetimes, which would smooth peaks and dips, are left out.", "A reflectance is a flat surface's at normal incidence, and the colour is that of its mirror reflection in daylight. They and ε are means over polarisations. The film is free-standing and has that mean ε, and the sunlight is AM1.5G. The sphere is far smaller than the wavelength, and a value for a range is a mean over photon energy.", "The lowest plasmon is taken as the first energy at which ε₁ rises through zero with an ε₂ under 2, or under 5 if that zero is sharp. The strongest peak of energy loss can lie far higher. Over 8 eV ε₁ often grazes zero, so the plasmon can be many eV wide, and another zero could have counted. Its energy hasn't been tested against measurement."], "structure": {"cell": {"a": 3.356, "c": 12.029}, "sites": [["Hf", "1a", 0, 0, 0], ["Nb", "1a", 0, 0, 0.3118], ["Nb", "1b", "1/3", "2/3", 0.4985], ["Nb", "1b", "1/3", "2/3", 0.8038], ["C", "1c", "2/3", "1/3", 0.4057], ["C", "1c", "2/3", "1/3", 0.9006], ["As", "1a", 0, 0, 0.6523], ["As", "1b", "1/3", "2/3", 0.161]], "relaxed_in": "r²SCAN", "starting_structure": "a calculated one from the Open Quantum Materials Database"}, "values": {"unscreened_plasma_energy_of_free_electrons_eV": 3.92, "least_unscreened_plasma_energy_over_polarisations_eV": 3.86, "polarisation_of_plasmon_and_onset": "none, as they are those of the mean ε", "lowest_plasmon_eV": 21.48, "interband_onset_eV": null, "reflectance_percent": {"450 nm": 46, "550 nm": 50, "633 nm": 56, "650 nm": 56}, "permittivity_at_633_nm": {"ε1": -0.33, "ε2": 23}, "interband_ε2": {"0.5 eV": 49, "0.75 eV": 29, "1 eV": 30, "1.25 eV": 31, "1.5 eV": 29, "2 eV": 22, "3 eV": 14, "5 eV": 11}, "plasmonic_quality_−ε1/ε2_at_633_nm": 0.01, "colour_CIELAB": {"L*": 77, "a*": 3, "b*": 5, "C*": 6}, "sunlight_absorbed_by_an_opaque_piece_percent": 45, "daylight_through_a_10_nm_film_percent": 25, "width_of_hyperbolic_range_eV": 0.0, "absorption_of_a_small_sphere_in_water_um2_per_um3": {"400 to 700 nm": 14, "700 to 1350 nm": 4.5}, "mean_interband_ε2_from_800_to_2500_nm": 32}, "ground_state": {"method": "r²SCAN", "program": "dft", "energy_above_hull_meV_per_atom": 4, "magnetic_order": "none"}, "notes_on_the_results": {"notes": ["The free electrons' plasma energy is 3.92 eV (3.9 across c and 4.1 along c). The mean ε₁ first rises through zero at 0.77 eV, but with an ε₂ of 33 that is too damped to count as a plasmon. The lowest zero that is sharp, or has little loss, is the plasmon at 21.48 eV.", "The mean ε₂ of the transitions between bands is already over 1 at 0.3 eV, the lowest energy that is looked at, so no onset is given. A clear window, in which it stays under 1 just above the plasmon, is looked for only where the plasmon lies under 5 eV.", "At 633 nm, by axis, ε is 1.2 + 20i across c and −3.5 + 27i along c. Depending on the polarisation, it reflects 53% across c and 61% along c, a contrast of 8 points.", "The absorption of a small sphere of it in water has no strong, clear peak between 0.5 and 5 eV, but rises to 45 μm² per μm³ by 5 eV. The sphere's plasmon needs ε₁ near −3.5 and a small ε₂.", "From 5.23 eV to 6.09 eV, ε₁ is negative for one polarisation and positive for another, and that is the widest of several such stretches. But to count as hyperbolic it has to be larger in size than ε₂ in both, and no such range is 0.05 eV wide. Within that stretch it comes nearest at 5.97 eV, where ε is −0.90 + 9.9i across c and 1.0 + 11i along c."]}, "run_times": {"this_property": ["r²SCAN single point with independent-particle optics (8 atoms, 676 k-points, 57 empty bands, k·p interpolation between the k-points): 21 min on 4 vCPUs (AMD EPYC)."]}}